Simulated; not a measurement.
{"formula": "CeAl2Ge2", "space_group": "P-3m1", "property": "orbital make-up of the electronic states", "method": {"name": "r²SCAN, with Löwdin's projections of the states", "program": "our DFT code", "known_error": "In our tests on 61 crystals, our DFT code and VASP agreed within 0.05 eV on a centre and 1 point on a share nine times in ten, but another choice of orbitals often changes a share by 10 to 60% of itself, and typically moves a centre by 0.1 eV, or by 0.3 for an early metal's d and 0.7 for a metal's p."}, "notes": ["Our DFT code projects the states on free atoms' orbitals, made orthogonal by Löwdin's method, and our own script averages over energy, so counts and shares are approximate.", "A shell's centre is the mean energy of the middle 80% of its filled states, over all its element's atoms, and its marks are the means around their 10% and 90% points. Its count includes its share of the bonds, so a formally empty shell has one too.", "Energies are from the Fermi level, and states are counted down to −12 eV, or −17 for Ce 5d, Al 3p, Ge 4s and Ge 4p. A shell may have gaps between its marks, so its centre is a mean and needn't be a level. Weight in a distant band can pull a mark far out, and the centre too.", "Densities of states are of both spins, and are converged to about 5%, except beside narrow peaks and in dips. Those at the Fermi level are averaged over about 0.1 eV, so beside a steep edge they take in its tail.", "The rest of the states lies in shells that aren't named, such as most elements' outer s, or in no orbital, as between the atoms. Most metals' empty p shells aren't projected on, so their neighbours' counts and shares take in part of that weight.", "The d shell of Ce is wide enough to take in part of the neighbours' states, so its weight in the filled states and at the Fermi level can be too high.", "These states are calculated without spin–orbit coupling, which would split Ce 4f.", "The remaining notes are on the crystal's structure and ground state.", "r²SCAN leaves the 4f electron of trivalent Ce at the Fermi level, which can make an insulator a metal. A partly filled 4f shell has several states in r²SCAN, and a calculation can end in one that is up to 0.1 eV per atom above the lowest.", "r²SCAN can give a metal moments that are too large, or that the real one lacks, and can choose the wrong order."], "caution": "The crystal's structure or ground state is in some doubt; see the notes after the results.", "values": {"filled_shells": {"Ce 5d": {"electrons_per_atom": 2.1, "centre_eV": -2.85, "lower_mark_eV": -7.7, "upper_mark_eV": -0.4}, "Ce 4f": {"electrons_per_atom": 1.2, "centre_eV": -0.55, "lower_mark_eV": -1.7, "upper_mark_eV": -0.2}, "Al 3p": {"electrons_per_atom": 1.8, "centre_eV": -4.82, "lower_mark_eV": -10.1, "upper_mark_eV": -1.8}, "Ge 4s": {"electrons_per_atom": 1.2, "centre_eV": -9.27, "lower_mark_eV": -11.0, "upper_mark_eV": -4.6}, "Ge 4p": {"electrons_per_atom": 3.1, "centre_eV": -3.37, "lower_mark_eV": -6.0, "upper_mark_eV": -1.6}}, "states_at_the_fermi_level_per_eV_per_atom": 0.44, "mean_states_per_eV_per_atom_in_ranges_from_the_fermi_level": {"−1.5 to 0 eV": 0.33, "−0.3 to 0 eV": 0.39, "0 to 0.3 eV": 0.62, "0 to 1.5 eV": 1.64}, "shares_at_the_fermi_level_percent": {"Ce 5d": 31, "Ce 4f": 27, "Al 3p": 13, "Ge 4p": 13, "Ge 4s": 4, "the rest": 13}, "states_at_the_fermi_level_per_eV_per_atom_of_its_element": {"Ce 5d": 0.68, "Ce 4f": 0.6, "Al 3p": 0.14, "Ge 4s": 0.044, "Ge 4p": 0.14}}, "structure": {"cell": {"a": 4.268, "c": 6.977}, "sites": [["Ce", "1a", 0, 0, 0], ["Al", "2d", "1/3", "2/3", 0.3632], ["Ge", "2d", "1/3", "2/3", 0.7312]], "relaxed_in": "r²SCAN", "starting_structure": "a calculated one from the Materials Project"}, "ground_state": {"method": "r²SCAN", "program": "our DFT code", "energy_above_hull_meV_per_atom": 0, "magnetic_order": "antiferromagnetic", "kind_of_order_is_decided_in_this_method": false}, "notes_on_the_results": {"notes": ["Within 1.5 eV of the Fermi level the density of states, per eV and atom and averaged over about 0.1 eV, is highest (3.95) at +1.35 eV. Within 1.5 eV of the Fermi level it is lowest (0.071) at −0.95 eV.", "The remaining notes are on the crystal's structure and ground state.", "The magnetic order is undecided, since the states that were compared may fill their orbitals differently.", "In its magnetic order, a distortion strains the crystal by up to 0.4%, which is averaged out in the structure that is given."]}, "run_times": {"this_property": ["Our DFT code, r²SCAN single point with density of states (10 atoms, 200 k-points, 1,350-point k-mesh for the density of states, spin-polarised): 60 s on 16 vCPUs (AMD EPYC)."]}}